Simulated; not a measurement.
{"formula": "BaGa4O7", "space_group": "Pmn2_1", "property": "point defect", "of": {"defect": "Ga vacancy", "site": ["Ga", "4b", 0.249, 0.1871, 0.4841]}, "method": {"name": "r²SCAN supercell at one k-point, searched from several starting structures in PBEsol, corrected for its size, and set against HSE06's band edges", "program": "VASP 6.6.1, with our DFT code for the band edges and the permittivity, and pydefect 0.10.1 for the correction"}, "notes": ["Each charge's spin was chosen at a k-point that splits degenerate levels, and in PBEsol unless another came close there, so a higher one may be the true one. Only the nearest neighbours are listed, so longer bonds may be left out.", "The remaining notes are on the crystal's structure and ground state.", "The gap in r²SCAN is typically 20 to 30% too narrow, by our tests."], "caution": "Some of these results are doubtful; see the notes after them.", "structure": {"cell": {"a": 13.109, "b": 5.237, "c": 4.985}, "sites": [["Ba", "2a", 0, 0.1772, 0], ["Ga", "4b", 0.1172, 0.6782, 0.4955], ["Ga", "4b", 0.249, 0.1871, 0.4841], ["O", "2a", 0, 0.8244, 0.3799], ["O", "4b", 0.1265, 0.7232, 0.8597], ["O", "4b", 0.1282, 0.3399, 0.4109], ["O", "4b", 0.2319, 0.8505, 0.3551]], "relaxed_in": "r²SCAN", "starting_structure": "a calculated one from the Alexandria database"}, "values": {"stable_charges": null, "transition_levels": null, "formation_energy_with_fermi_level_at_valence_band_top_eV": null, "formation_energy_with_fermi_level_in_mid_gap_eV": null}, "ground_state": {"method": "r²SCAN", "program": "our DFT code", "energy_above_hull_meV_per_atom": 37, "magnetic_order": "none"}, "notes_on_the_results": {"notes": ["Charges from +3 to −3 were calculated, in a supercell of 96 atoms whose images lie 10.5 Å apart. There, at one mean-value k-point, away from Γ, VASP relaxed 57 defect structures with PBEsol, and then, with r²SCAN, the best at each charge that the defect held. A relaxation stops, often at its first step in the second functional, once it is predicted to gain under 4 meV more in the first or 8 meV in the second, and that gain is counted. One that runs out of steps may have up to 50 meV left. The size correction (after Kumagai and Oba) uses a static permittivity of 10.8 to 15.2 by axis. Of two sites it is on the one that is lowest at a charge of −3, by 0.56 eV in PBEsol. Its other charges were started only there, and on another site its levels may differ.", "The band edges are HSE06's, by our DFT code, 4.6 eV apart. Aligned by the mean electrostatic potential, HSE06's valence-band top lies 0.78 eV below r²SCAN's, and its conduction-band bottom 0.35 eV above r²SCAN's, whose gap is 3.45 eV with the supercell's settings. Unless it is said below, a deep level stays put while those edges move, so its depth changes by that edge's shift.", "The defect's levels aren't settled, since at a charge of −2 a run didn't finish or didn't settle.", "The study goes on without counting those runs of the defect, so none of the numbers below is settled. That leaves no calculated state at a charge of −2, though one there may be stable. It may lie far lower, so any formation energy below may be far too high, and any charge beyond those that were calculated is a guess. As the Fermi level rises through the gap, the defect's charge goes from +3 to +2, then +1, then 0, then −1, then −3. (+3/+2) lies 0.50 eV above the valence-band top and 4.08 eV below the conduction-band bottom. (+2/+1) lies 0.82 eV above the valence-band top and 3.76 eV below the conduction-band bottom. (+1/0) lies 1.83 eV above the valence-band top and 2.75 eV below the conduction-band bottom. (0/−1) lies 2.23 eV above the valence-band top and 2.35 eV below the conduction-band bottom. (−1/−3) isn't settled: at a charge of −2, a state that holds its hole may be missing. Whatever that state's energy, the charges −1 and −3 cross 2.60 eV above the valence-band top and 1.98 eV below the conduction-band bottom. The charge of −1 may not be stable at all, since the state at a charge of −2 may lie lower.", "At a charge of −3, its 4 nearest O (at first 1.81 to 1.89 Å away) move by 0.1 to 0.7 Å outwards. At a charge of −1, one O atom nearby moves 1.1 Å towards the site, and then has 1 O at 1.48 Å, while 3 other O atoms move 0.7 to 0.8 Å. At a charge of 0, with one unpaired electron and 93% of the atoms' spin on two O, one O atom nearby moves 3.5 Å, into the empty site, and then has 1 O at 1.35 Å. At a charge of +1, with two unpaired electrons and 76% of the atoms' spin on two O, one O atom nearby moves 2.0 Å, into the empty site, and then has 1 O at 1.28 Å. At a charge of +2, with one unpaired electron and 84% of the atoms' spin on three O, one O atom nearby moves 2.0 Å, into the empty site, and then has 2 O at 1.37 to 1.45 Å.", "Formation energy, not settled: 4.23 eV with the Fermi level in mid-gap (1.14 eV at the valence-band top and −2.01 eV at the conduction-band bottom), under the conditions of growth that favour the defect most, with a chemical potential, counted from the element at 0 K, of −3.58 eV for Ga, in equilibrium with O₂ gas at 1000 K and 1 bar, solid Ba₂Ga₆O₁₁ from the Materials Project and solid BaGa₁₂O₁₉ from the Materials Project. Under the conditions that favour it least, it costs 3.41 eV more. Where the energy is below zero, the defect would form until it had moved the Fermi level. These energies put the crystal 31 meV per atom above its competing phases of other formulas, so it is taken as level with them, which narrows the chemical potentials' range or fixes them.", "At a charge of 0 the defect can capture an electron from the conduction-band bottom, which frees 2.35 eV. Its luminescence isn't settled, since its levels aren't, so these numbers are only for information. The atoms then rearrange, by 19.1 amu^½ Å in mass-weighted distance, and give 2.26 eV to phonons, so the emission peaks at 0.08 eV. Of that relaxation, 0.43 eV is the correction for the cell's size, mostly for the ions' polarisation beyond it. The motion and its forces are only those within the cell. An atom moves by 1.5 Å or more, so that distance is too long if a like site lies nearer. By the forces that set off that motion, the phonons' mean energy is 59 meV, and so the Huang–Rhys factor is 38. That makes the band 0.86 eV wide at half its height in the cold, and 0.95 eV at 300 K. The two states' parabolas cross 0.00 eV up, which is the classical barrier to capture without light. Any error in HSE06's gap passes into these energies.", "At a charge of −1 at least one starting structure didn't settle, or rearranged the whole cell, and is left out. At a charge of −1 or above, the vacancy's holes can bond the anions around it in many ways. So further starting structures brought those anions together, or moved one towards the empty site. The most promising new structures, if any, were also relaxed in r²SCAN, and count where it finds them clearly lower. A still lower one isn't ruled out. Not every starting structure settled in the search for a distortion that traps a hole at a charge of −3, so a lower state at a charge of −2 may have been missed.", "These further numbers aren't settled. At a charge of −2 the search for a trapped hole found one that is bound by 2.92 eV, but without the hole that structure relaxes in PBEsol to 0.49 eV below the counted one at −3. The distortion that traps the hole costs 1.17 eV, so that its light would peak at 0.49 eV. With a calculated band mass of 2.5 free-electron masses, a hydrogen-like model would bind the hole at a charge of −2 by roughly 1.9 eV, though it doesn't hold for so tight an orbit.", "The remaining notes are on the crystal's structure and ground state.", "The crystal lies 37 meV per atom above another structure of this formula, one built by analogy with a form of BaFe₄O₇, in space group P6_3/m."], "on_the_method": {"known_error": "This sort of defect wasn't checked systematically, but donors' levels deeper than 0.1 eV were 0.4 eV from measured ones on average, and anion vacancies' 0.6 eV; formation energies were 0.5 eV off for Schottky and Frenkel pairs, nearly all in halides, and a like calculation of neutral oxygen vacancies was 0.8 eV off."}}, "run_times": {"this_property": ["Our DFT code, r²SCAN single point (24 atoms, 32 k-points): 17 s on 4 vCPUs (AMD EPYC).", "Our DFT code, HSE06 single point (24 atoms, 18 k-points): 84 s on 16 vCPUs (AMD EPYC).", "Our DFT code, r²SCAN single point with band energies (24 atoms, 64 k-points, bands at 4 k-points): 24 s on 4 vCPUs (AMD EPYC).", "Our DFT code, r²SCAN DFPT Γ-point phonons, permittivity and Born charges with their ground state (24 atoms, 32 k-points, further k-points of its own for the field's response): 2.0 min on 16 vCPUs (AMD EPYC).", "pydefect, finite-size charge corrections, 74 runs: 2 to 10 s each on 4 vCPUs, summing to 6.4 min.", "Its runs, timed or not, include those on the perfect crystal, and any on an element, but not those behind its hull of competing phases."]}}